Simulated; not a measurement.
{"formula": "Mg3V2Si4O14", "space_group": "C2/c", "property": "electric field gradients and quadrupole couplings", "method": {"name": "r²SCAN+U (U = 1 eV on V)", "program": "dft", "known_error": "In our tests on 74 crystals, none a known magnet or with a U, 83 quadrupole couplings lay typically 10% from the measured ones, but small ones can be far off, and in four salts with nearly degenerate d orbitals Fe's Mössbauer splittings were mostly 1.6 to 3 times too large."}, "notes": ["The gradients are for atoms at rest. Vzz is the tensor's principal value of largest size. A coupling is the size of eQVzz/h, for the isotope's tabulated quadrupole moment Q (Stone, IAEA, INDC(NDS)-0833, 2021). A site's number counts its element's sites in the structure's order.", "The gradients are those of the magnetic state, whose order, uneven filling of the orbitals or slight distortion can give a site a gradient or an asymmetry that the structure's symmetry forbids. Where it makes a site's atoms differ, the largest is given. An NQR line leaves out the hyperfine field of that order, which would split it.", "The remaining notes are on the crystal's structure and ground state.", "In our tests on oxides, the gap in r²SCAN with a U missed measured ones by 0.5 eV on average, and was about as often too wide as too narrow.", "r²SCAN+U can choose the wrong magnetic order, or give one to a crystal that really has none."], "caution": "Some of these results are doubtful; see the notes after them.", "values": {"sites": {"Mg1": {"Vzz_1e21_V_per_m2": 2.24, "asymmetry": 0.17, "isotope": "25Mg", "quadrupole_coupling_size_MHz": 10.8, "highest_NQR_line_MHz": 3.22}, "Mg2": {"Vzz_1e21_V_per_m2": -2.96, "asymmetry": 0.68, "isotope": "25Mg", "quadrupole_coupling_size_MHz": 14.3, "highest_NQR_line_MHz": 3.97}, "V1": {"Vzz_1e21_V_per_m2": 6.83, "asymmetry": 0.92, "Vzz_axis": "at 89° to its shortest bond (to O)", "isotope": "51V", "quadrupole_coupling_size_MHz": 8.58, "highest_NQR_line_MHz": 1.67}, "V2": {"Vzz_1e21_V_per_m2": -3.78, "asymmetry": 0.48, "Vzz_axis": "along c", "isotope": "51V", "quadrupole_coupling_size_MHz": 4.75, "highest_NQR_line_MHz": 0.995}, "Si1": {"Vzz_1e21_V_per_m2": 2.44, "asymmetry": 0.95}, "Si2": {"Vzz_1e21_V_per_m2": -1.93, "asymmetry": 0.54}, "O1": {"Vzz_1e21_V_per_m2": -5.73, "asymmetry": 0.81, "isotope": "17O", "quadrupole_coupling_size_MHz": 3.55, "highest_NQR_line_MHz": 0.968}, "O2": {"Vzz_1e21_V_per_m2": 3.58, "asymmetry": 0.41, "isotope": "17O", "quadrupole_coupling_size_MHz": 2.22, "highest_NQR_line_MHz": 0.645}, "O3": {"Vzz_1e21_V_per_m2": 2.18, "asymmetry": 0.25, "isotope": "17O", "quadrupole_coupling_size_MHz": 1.35, "highest_NQR_line_MHz": 0.4}, "O4": {"Vzz_1e21_V_per_m2": 4.89, "asymmetry": 0.51, "isotope": "17O", "quadrupole_coupling_size_MHz": 3.03, "highest_NQR_line_MHz": 0.869}, "O5": {"Vzz_1e21_V_per_m2": 7.1, "asymmetry": 0.58, "isotope": "17O", "quadrupole_coupling_size_MHz": 4.4, "highest_NQR_line_MHz": 1.25}, "O6": {"Vzz_1e21_V_per_m2": -4.01, "asymmetry": 0.94, "isotope": "17O", "quadrupole_coupling_size_MHz": 2.48, "highest_NQR_line_MHz": 0.663}, "O7": {"Vzz_1e21_V_per_m2": 7.42, "asymmetry": 0.43, "isotope": "17O", "quadrupole_coupling_size_MHz": 4.59, "highest_NQR_line_MHz": 1.33}}}, "structure": {"cell": {"a": 16.632, "b": 7.571, "c": 9.795, "beta": 123.67}, "sites": [["Mg", "4e", 0, 0.3937, 0.25], ["Mg", "8f", 0.1737, 0.0975, 0.3967], ["V", "4a", 0, 0, 0], ["V", "4e", 0, 0.8055, 0.25], ["Si", "8f", 0.1194, 0.3584, 0.1016], ["Si", "8f", 0.1824, 0.2802, 0.7073], ["O", "8f", 0.0483, 0.412, 0.9125], ["O", "8f", 0.0703, 0.2268, 0.1709], ["O", "8f", 0.0804, 0.0362, 0.9206], ["O", "8f", 0.1022, 0.1434, 0.6894], ["O", "8f", 0.1549, 0.4781, 0.7338], ["O", "8f", 0.1996, 0.2892, 0.5611], ["O", "8f", 0.2179, 0.2812, 0.1248]], "relaxed_in": "r²SCAN+U (U = 1 eV on V)", "starting_structure": "a calculated one from the Materials Project"}, "ground_state": {"method": "r²SCAN+U", "program": "dft", "energy_above_hull_meV_per_atom": 92, "magnetic_order": "ferromagnetic", "kind_of_order_is_decided_in_this_method": false}, "notes_on_the_results": {"notes": ["By Löwdin's projections, V1's d orbitals hold 3.28 electrons, and dxy + dx²−y² − (dxz + dyz)/2 − dz² is +0.29, with z along the axis of Vzz; V2's d orbitals hold 3.31 electrons, and dxy + dx²−y² − (dxz + dyz)/2 − dz² is −0.31, with z along the axis of Vzz. These counts move charge from anions to cations, so they compare only between sites with like neighbours, and to about 0.03 electron. A positive imbalance makes Vzz more positive, but uneven p orbitals, which aren't counted, often outweigh it.", "Where the asymmetry is near 1, Vzz's sign and axis say little.", "The remaining notes are on the crystal's structure and ground state.", "The magnetic order is undecided, since the lowest states are too close to rank with confidence.", "The electrons with a U may settle in several states, and this is the lowest that a search found in this cell."]}, "run_times": {"this_property": ["r²SCAN+U single point with electric field gradients (46 atoms, 128 k-points, spin-polarised): 83 s on 16 vCPUs (AMD EPYC).", "r²SCAN+U single point (46 atoms, 128 k-points, spin-polarised): 5.3 min on 16 vCPUs (Intel Xeon).", "Together these used 1.8 vCPU-hours."]}}